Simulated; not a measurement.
{"formula": "LiCa4B3N6", "space_group": "Im-3m", "property": "band gap", "method": {"name": "HSE06, without phonons or spin–orbit coupling, but for the values that name the coupling", "program": "dft", "known_error": "In our tests on 150 semiconductors to which it gave 1 to 4 eV, HSE06 missed the measured gap by 0.3 eV on average, and was up to about 1 eV too narrow in ionic ones."}, "structure": {"cell": {"a": 7.085}, "sites": [["Li", "2a", 0, 0, 0], ["Ca", "8c", 0.25, 0.25, 0.25], ["B", "6b", 0, 0.5, 0.5], ["N", "12e", 0.312, 0, 0]], "relaxed_in": "r²SCAN", "starting_structure": "a measured one from the Crystallography Open Database"}, "values": {"band_gap_eV": 3.35, "gap_type": "indirect", "valence_top_at": "H", "conduction_bottom_at": "Γ", "least_direct_gap_eV": 4.18, "least_direct_gap_at": "Γ", "band_gap_with_spin_orbit_eV": 3.35}, "ground_state": {"method": "r²SCAN", "program": "dft", "energy_above_hull_meV_per_atom": 0, "band_gap_eV": 2.73, "magnetic_order": "none"}, "notes_on_the_results": {"notes": ["Spin–orbit coupling doesn't change the gap in r²SCAN on this structure, and so is taken not to change HSE06's."]}, "run_times": {"this_property": ["HSE06 single point with band energies (14 atoms, 4×4×4 k-mesh, bands at 1 k-point): 10 s on 16 vCPUs (AMD EPYC).", "r²SCAN+SOC single point with band energies (14 atoms, 4×4×4 k-mesh, with a search for the band edges over many further k-points): 6 s on 16 vCPUs (Intel Xeon).", "Together these used 4.3 vCPU-minutes.", "Of these, the runs added for a study of the band edges with spin–orbit coupling (methods run: r²SCAN+SOC) used 96 vCPU-seconds.", "A calculation may also rest on runs that weren't added for it."]}}